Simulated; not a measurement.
{"formula": "VRh2Pt", "space_group": "Ama2", "property": "electric field gradients and quadrupole couplings", "method": {"name": "r²SCAN", "program": "dft", "known_error": "These runs use's own PAW data, which differ from the ground state's."}, "notes": ["The gradients are for atoms at rest. Vzz is the tensor's principal value of largest size. A coupling is the size of eQVzz/h, for the isotope's tabulated quadrupole moment Q (Stone, IAEA, INDC(NDS)-0833, 2021). A site's number counts its element's sites in the structure's order.", "Spin–orbit coupling is left out, which can move the gradients at and beside Pt. In our tests it moved some heavy elements' by next to nothing, and Bi's in Bi₂Se₃ by over half.", "We haven't compared a gradient at Pt with measurement, so the known error doesn't cover it."], "caution": "Some of these results are doubtful; see the notes after them.", "structure": {"cell": {"a": 4.315, "b": 9.432, "c": 5.423}, "sites": [["V", "4b", 0.25, 0.1685, 0], ["Rh", "4b", 0.25, 0.1681, 0.4913], ["Rh", "4b", 0.25, 0.4171, 0.7444], ["Pt", "4b", 0.25, 0.4143, 0.248]], "relaxed_in": "r²SCAN", "starting_structure": "a calculated one from the Open Quantum Materials Database"}, "values": {"sites": {"V": {"Vzz_1e21_V_per_m2": -1.65, "asymmetry": 0.17, "isotope": "51V", "quadrupole_coupling_size_MHz": 2.08, "highest_NQR_line_MHz": 0.444}, "Rh1": {"Vzz_1e21_V_per_m2": 2.56, "asymmetry": 0.24}, "Rh2": {"Vzz_1e21_V_per_m2": 2.29, "asymmetry": 0.08}, "Pt": {"Vzz_1e21_V_per_m2": 5.43, "asymmetry": 0.33, "Vzz_axis": "towards a neighbouring V"}}}, "ground_state": {"method": "r²SCAN", "program": "dft", "energy_above_hull_meV_per_atom": 1, "magnetic_order": "none"}, "notes_on_the_results": {"notes": ["By Löwdin's projections in the DFT code, Pt's d orbitals hold 8.85 electrons, and dxy + dx²−y² − (dxz + dyz)/2 − dz² is −0.01, with z along the axis of Vzz. These counts move charge from anions to cations, so they compare only between sites with like neighbours, and to about 0.03 electron. A positive imbalance makes Vzz more positive, but uneven p orbitals, which aren't counted, often outweigh it.", "The gradient at Pt is what is left of large parts that cancel.", "At V, Rh1 and Rh2, a coarser mesh of k-points may change the gradient by up to a quarter, or by 0.04 × 10²¹ V/m² where it is small."]}, "run_times": {"this_property": ["r²SCAN single point with electric field gradients (8 atoms, 3,510 k-points): 2.5 min on 4 vCPUs (Intel Xeon).", "r²SCAN single point with electric field gradients on a coarser k-mesh as a check (8 atoms, 1,728 k-points): 2.0 min on 4 vCPUs (Intel Xeon).", "r²SCAN single point (8 atoms, 864 k-points): 47 s on 4 vCPUs (Intel Xeon).", "Together these used 21 vCPU-minutes."]}}